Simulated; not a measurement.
{"formula": "CaMgCdF6", "space_group": "P4_2nm", "property": "refractive index and optical absorption", "method": {"name": "r²SCAN by independent particles, moved to HSE06's gap, without excitons, local fields, phonons or spin–orbit coupling", "program": "dft", "known_error": "In our tests on 54 crystals with direct gaps over 1.2 eV, it missed the refractive index measured below the gap by 3% on average, while Abbe numbers were about a quarter too high, and absorption near the edge was often only half the measured."}, "notes": ["The onsets rest on HSE06's gap, which is too narrow in such halides, and leave out excitons, which lower a real edge and so take back part of that error. In our tests on five, that gap lay from 1.5 eV under the measured edge of absorption to 0.3 above it.", "The remaining notes are on the crystal's structure and ground state.", "The gap of a halide in r²SCAN is typically 25 to 35% too narrow, by our tests."], "values": {"refractive_index_at_long_wavelengths": 1.44, "electronic_permittivity": 2.08, "refractive_index_at_589_nm": 1.45, "refractive_index_at_589_nm_by_polarisation": {"across c": 1.44, "along c": 1.46}, "birefringence_at_long_wavelengths": 0.023, "birefringence_at_589_nm": 0.023, "abbe_number": 90, "onset_of_direct_absorption_at_1_per_μm_eV": 7.68, "onset_above_band_gap_eV": 0.55, "onset_of_direct_absorption_at_10_per_μm_eV": 8.16, "direct_absorption_at_589_nm_per_μm": 0, "efficiency_of_an_ideal_solar_cell_0.5_μm_thick_by_direct_absorption_percent": 0.0}, "structure": {"cell": {"a": 4.977, "c": 10.057}, "sites": [["Ca", "2a", 0, 0, 0], ["Mg", "2a", 0, 0, 0.3342], ["Cd", "2a", 0, 0, 0.6686], ["F", "4c", 0.1845, 0.1845, 0.4859], ["F", "4c", 0.1867, 0.1867, 0.1834], ["F", "4c", 0.2157, 0.2157, 0.8334]], "relaxed_in": "r²SCAN", "starting_structure": "a calculated one from the Alexandria database"}, "ground_state": {"method": "r²SCAN", "program": "dft", "energy_above_hull_meV_per_atom": 56, "magnetic_order": "none"}, "notes_on_the_results": {"notes": ["Every transition is moved up by 1.43 eV, which makes the least direct gap 7.34 eV, as in HSE06. The band gap in HSE06 is 7.13 eV, and without phonons nothing is absorbed between the two.", "The transition across r²SCAN's least direct gap, at Γ, is forbidden or nearly so: its Kane energy 2|p|²/m is under 0.01 eV. The first transition at that point whose mean Kane energy is 1 eV or more lies 0.40 eV higher.", "Direct absorption that is under 1 per μm, but can still matter in a thick piece, begins at the least direct gap of 7.34 eV.", "Some polarisation reaches 1 per μm at 7.67 eV, and at 7.85 eV all of them do, a spread of 0.18 eV. By axis, it is first reached at 7.67 eV across c and 7.85 eV along c.", "Up to 14 eV, the mean ε₂, smoothed by 0.1 eV, has peaks of 0.99 at 9.9 eV and 1.7 at 12.3 eV."]}, "run_times": {"this_property": ["HSE06 single point with band energies (18 atoms, 18 k-points, bands at 4 k-points): 24 s on 16 vCPUs (Intel Xeon).", "r²SCAN single point with independent-particle optics (18 atoms, 64 k-points, 150 bands, k·p interpolation between the k-points): 70 s on 4 vCPUs (Intel Xeon).", "r²SCAN single point with independent-particle optics (18 atoms, 64 k-points, 1 k-point for the optics, 48 empty bands): 23 s on 4 vCPUs (Intel Xeon).", "Together these used 13 vCPU-minutes."]}}